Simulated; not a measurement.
{"formula": "Ti5Co4Zn", "space_group": "P4/mmm", "property": "electric field gradients and quadrupole couplings", "method": {"name": "r²SCAN", "program": "dft", "known_error": "In our tests on 74 crystals, none a known magnet or with a U, 83 quadrupole couplings lay typically 10% from the measured ones, but small ones can be far off, and in four salts with nearly degenerate d orbitals Fe's Mössbauer splittings were mostly 1.6 to 3 times too large."}, "notes": ["The gradients are for atoms at rest. Vzz is the tensor's principal value of largest size. A coupling is the size of eQVzz/h, for the isotope's tabulated quadrupole moment Q (Stone, IAEA, INDC(NDS)-0833, 2021). A site's number counts its element's sites in the structure's order.", "The gradients are those of the magnetic state, whose order, uneven filling of the orbitals or slight distortion can give a site a gradient or an asymmetry that the structure's symmetry forbids. Where it makes a site's atoms differ, the largest is given. An NQR line leaves out the hyperfine field of that order, which would split it.", "The remaining notes are on the crystal's structure and ground state.", "r²SCAN puts the magnetic metals Cr, Fe and Co too low in energy beside many of their compounds, so one that has been made can seem unstable, most of all where that element is among its competing phases.", "r²SCAN can give a metal moments that are too large, or that the real one lacks, and can choose the wrong order."], "caution": "Some of these results are doubtful; see the notes after them.", "values": {"sites": {"Ti1": {"Vzz_1e21_V_per_m2": 0.06, "asymmetry": 0.0, "isotope": "49Ti", "quadrupole_coupling_size_MHz": 0.336, "highest_NQR_line_MHz": 0.072}, "Ti2": {"Vzz_1e21_V_per_m2": -0.21, "asymmetry": 0.0, "isotope": "49Ti", "quadrupole_coupling_size_MHz": 1.23, "highest_NQR_line_MHz": 0.263}, "Ti3": {"Vzz_1e21_V_per_m2": 1.28, "asymmetry": 0.0, "isotope": "49Ti", "quadrupole_coupling_size_MHz": 7.67, "highest_NQR_line_MHz": 1.64}, "Co1": {"Vzz_1e21_V_per_m2": -0.32, "asymmetry": 0.0, "Vzz_axis": "along c", "isotope": "59Co", "quadrupole_coupling_size_MHz": 3.29, "highest_NQR_line_MHz": 0.706}, "Co2": {"Vzz_1e21_V_per_m2": 0.3, "asymmetry": 0.0, "Vzz_axis": "along c", "isotope": "59Co", "quadrupole_coupling_size_MHz": 3.03, "highest_NQR_line_MHz": 0.649}, "Zn": {"Vzz_1e21_V_per_m2": 0.18, "asymmetry": 0.0, "isotope": "67Zn", "quadrupole_coupling_size_MHz": 0.541, "highest_NQR_line_MHz": 0.162}}}, "structure": {"cell": {"a": 3, "c": 15.26}, "sites": [["Ti", "1a", 0, 0, 0], ["Ti", "2g", 0, 0, 0.1951], ["Ti", "2g", 0, 0, 0.3897], ["Co", "2h", 0.5, 0.5, 0.0973], ["Co", "2h", 0.5, 0.5, 0.2927], ["Zn", "1d", 0.5, 0.5, 0.5]], "relaxed_in": "r²SCAN", "starting_structure": "a calculated one from the Alexandria database"}, "ground_state": {"method": "r²SCAN", "program": "dft", "energy_above_hull_meV_per_atom": 15, "magnetic_order": "antiferromagnetic"}, "notes_on_the_results": {"notes": ["At Co1, a coarser mesh of k-points changes the gradient by 11%.", "At Co2, a coarser mesh of k-points changes the gradient by 19%.", "By Löwdin's projections, Co1's d orbitals hold 7.79 electrons, and dxy + dx²−y² − (dxz + dyz)/2 − dz² is −0.01, with z along the axis of Vzz; Co2's d orbitals hold 7.79 electrons, and dxy + dx²−y² − (dxz + dyz)/2 − dz² is 0.00, with z along the axis of Vzz. These counts move charge from anions to cations, so they compare only between sites with like neighbours, and to about 0.03 electron. A positive imbalance makes Vzz more positive, but uneven p orbitals, which aren't counted, often outweigh it.", "At Ti1, Ti2, Ti3 and Zn, a coarser mesh of k-points may change the gradient by up to a quarter, or by 0.04 × 10²¹ V/m² where it is small."]}, "run_times": {"this_property": ["r²SCAN single point with electric field gradients, 2 runs (20 atoms, spin-polarised): 86 s (324 k-points) and 3.5 min (900 k-points) on 16 vCPUs.", "r²SCAN single point (20 atoms, 338 k-points, spin-polarised): 97 s on 16 vCPUs (AMD EPYC).", "Together these used 1.8 vCPU-hours."]}}